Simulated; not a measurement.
{"formula": "Ti4SnC2Sb", "space_group": "P-6m2", "property": "Bader charges", "method": {"name": "r²SCAN, with Bader's analysis of the density", "program": "our DFT code", "known_error": "In our tests on over 100 crystals, our DFT code's and VASP's mean charges of an element differed by 0.01 e in the median, and by about 0.3 e at most, in perchlorates, where our DFT code's match a calculation with all the electrons."}, "notes": ["A Bader charge is not an oxidation state: in a salt it's usually smaller, and in an alloy it also counts how the atoms share the space.", "Our own script averages the atoms' charges, and gives any maximum of the density on a bond between two like atoms of a non-metal or metalloid to those atoms.", "Electrons between the atoms, as in an electride, count as an atom's unless the density has a maximum there.", "The values leave out spin–orbit coupling."], "values": {"mean_charges_e": {"Ti": 1.5, "Sn": -0.88, "C": -2.11, "Sb": -0.92}, "mean_basin_volumes_Å3": {"Ti": 9.8, "Sn": 26.5, "C": 14.1, "Sb": 25.6}}, "structure": {"cell": {"a": 3.202, "c": 13.429}, "sites": [["Ti", "2g", 0, 0, 0.336], ["Ti", "2h", "1/3", "2/3", 0.1723], ["Sn", "1a", 0, 0, 0], ["C", "2i", "2/3", "1/3", 0.2537], ["Sb", "1d", "1/3", "2/3", 0.5]], "relaxed_in": "r²SCAN", "starting_structure": "a calculated one from the Open Quantum Materials Database"}, "ground_state": {"method": "r²SCAN", "program": "our DFT code", "energy_above_hull_meV_per_atom": 32, "magnetic_order": "none"}, "run_times": {"this_property": ["Our DFT code, r²SCAN single point with Bader charges (8 atoms, 900 k-points): 27 s on 4 vCPUs (AMD EPYC)."]}}